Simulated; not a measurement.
{"material": "amorphous La₂Hf₂O₇", "defect": "F in place of O", "method": "These results are calculated by density functional theory, in the hybrid HSE06 unless a key names another functional. The film is modelled by 6 periodic cells, with no surface, which were chosen from 8 for a low energy and a wide gap. First the learned potential PET-MAD-S 1.6 quenched them from the melt at about 80 K/ps, with springs to keep hot anions from pairing. r²SCAN then aged each by keeping whichever of over 100 local disturbances lowered it, and r²SCAN+rVV10 relaxed it to zero stress. Plain r²SCAN then relaxed its atoms once more. Each site is a random O atom of a cell. The film only relaxes about the defect, and isn't melted or annealed with it, so an impurity that was there during growth may be bonded otherwise. Our plane-wave PAW DFT code relaxed each charge at fixed volume and spin, first in r²SCAN (500 eV) from distorted starts and from the neighbouring charges' structures, and then in HSE06 (450 eV) from the best of those, at Γ. Spin–orbit coupling and zero-point motion are left out. Charged cells have Kumagai and Oba's correction, and vertical levels that of Gake et al., both in our own code, with the film's dielectric constants from perturbation theory in r²SCAN, at Γ in one to three of its cells.", "known_error": "In our tests, mostly on vacancies, H and main-group guests in oxides and nitrides, a site's thermodynamic level in HSE06 moved by 0.05 eV in VASP at the same structures (root mean square), by 0.2 in a cell four times as large, and by 0.2 with 60% more starts, which moved a mean of six sites by 0.1. Most hardly moved, and a few by 1 eV or more. Those starts moved HSE06's vertical levels by 0.4 eV, and formation energies in both HSE06 and r²SCAN by 0.2, apart from two sites in Si₃N₄. Where we compared them, HSE06's gaps of such cells lay from about 1.5 eV under measured ones (SiO₂ and AlN) to about 1 over (Nb₂O₅), so whether a level near an edge is in a real film's gap isn't settled.", "check_against_measurements": "In HSE06, eleven vertical levels in amorphous oxides were 0.9 eV from measured absorption, photoemission and detrapping energies (root mean square), which misses our bar of 0.6, though an absorption also has the attraction that these leave out. The error in a change was 1.2 eV, against 2.1 for predicting none. HSE06's thermodynamic levels in two silicate glasses failed against redox potentials in melts: under 80% of pairs were in order, and changes were worse than predicting none. A melt compensates each charge and these cells don't, and the errors follow the defect's charge, by about 1 eV for each unit.", "definitions": "A level is the Fermi level at which two relaxed charges are equal in energy, whatever barrier lies between them. A vertical level keeps the atoms of its first charge, and has no attraction between electron and hole. Each method's edges are its own highest filled and lowest empty levels of the same cell with nothing added. They can be tail states, and they and the film's own traps can lie on the miscoordinated atoms that a fast quench leaves. U is the level at which a charge gains an electron less that at which it loses one. It is given only at sites where every carrier is on or beside the defect, so its mean needn't be the difference of the mean levels. A carrier counts as spread if under about half of it lies in a sphere of 15 atoms' volume. So small a cell can't hold a shallow, hydrogen-like state. A state with no unpaired electron is spin-restricted. Each method has its own state of each charge, which is the lowest that it found, except that one with a spread carrier has to be 0.7 eV lower to count, and one with a carrier trapped elsewhere 0.5 eV. Charges that weren't tried can be lower, as the film itself can trap further carriers. A bond is any contact within 0.45 Å of the covalent radii's sum that no third atom bridges at over 80°. Formation energies have the Fermi level at the method's own valence edge, and exchange atoms with F₂ molecules and O₂ molecules. They leave out what the glass itself gained, where undoing the defect shows a gain. An atom's spin or share is that in its Voronoi cell.", "charges_tried": ["+1", "0", "−1"], "site": "4 of 6", "place_angstrom": [9.78, 11.3, 12.07], "bonds_of_the_O_that_was_there_in_r2scan": "Hf at 2.04, La at 2.33, La at 2.37, La at 2.50 Å", "the_host_cells_atoms_by_number_of_bonds_in_r2scan": {"Hf": {"5": 1, "6": 17, "7": 2}, "La": {"6": 4, "7": 8, "8": 8}, "O": {"3": 20, "4": 45, "5": 5}}, "structure_before_relaxing_made_from_the_r2scan_host": {"lattice_angstrom": [[12.115, -0.033, -0.214], [-0.045, 11.335, 0.431], [-0.214, 0.438, 11.78]], "positions_angstrom": {"Hf1": [11.78, 10.47, 8.44], "Hf2": [11.48, 3.93, 7.73], "Hf3": [9.58, 3.86, 5.01], "Hf4": [0.79, 9.04, 11.22], "Hf5": [2.85, 4.09, 6.02], "Hf6": [7.45, 6.61, 6.14], "Hf7": [3.9, 0.92, 6.34], "Hf8": [0.33, 4.53, 2.94], "Hf9": [9.49, 1.21, 7.01], "Hf10": [3.72, 2.42, 3.08], "Hf11": [0.78, 6.91, 5.06], "Hf12": [2.95, 10.09, 8.84], "Hf13": [5.0, 4.72, 8.55], "Hf14": [10.8, 7.06, 7.2], "Hf15": [3.25, 10.85, 0.73], "Hf16": [1.59, 2.28, 0.96], "Hf17": [5.7, 8.06, 9.37], "Hf18": [6.61, 2.56, 7.28], "Hf19": [8.45, 10.87, 1.61], "Hf20": [7.06, 6.31, 0.39], "La21": [6.86, 10.0, 6.96], "La22": [9.32, 9.34, 10.6], "La23": [10.02, 10.01, 4.84], "La24": [6.19, 8.54, 3.3], "La25": [4.07, 7.78, 6.28], "La26": [6.25, 0.02, 9.93], "La27": [6.33, 4.81, 3.33], "La28": [10.46, 1.84, 10.33], "La29": [0.29, 1.5, 4.88], "La30": [9.88, 6.97, 2.95], "La31": [3.67, 7.39, 0.85], "La32": [7.24, 1.2, 3.9], "La33": [8.31, 4.99, 9.38], "La34": [9.49, 2.85, 1.51], "La35": [5.47, 3.1, 11.91], "La36": [1.91, 6.31, 9.0], "La37": [11.8, 10.57, 1.74], "La38": [2.81, 10.19, 4.06], "La39": [11.21, 5.88, 11.34], "La40": [2.29, 2.3, 9.07], "O41": [7.58, 1.0, 8.11], "O42": [5.24, 6.16, 1.79], "O43": [2.29, 2.12, 6.02], "O44": [8.21, 2.67, 5.99], "O45": [6.75, 4.71, 7.19], "O46": [4.05, 3.92, 4.35], "O47": [6.97, 4.8, 12.55], "O48": [9.63, 3.07, 8.34], "O49": [9.87, 9.27, 2.55], "O50": [8.52, 11.35, 6.06], "O51": [7.59, 1.73, 12.24], "O52": [6.16, 7.61, 7.41], "O53": [1.59, 9.38, 1.24], "O54": [10.88, 2.55, 6.19], "O55": [3.54, 2.99, 1.12], "O56": [4.48, 3.05, 7.15], "O57": [3.11, 10.34, 6.75], "O58": [7.2, 10.55, 3.19], "O59": [10.81, 5.15, 6.13], "O60": [11.02, 7.76, 5.17], "O61": [11.36, 5.74, 8.77], "O62": [7.73, 6.93, 2.14], "O63": [3.67, 7.91, 8.76], "O64": [8.89, 6.51, 7.61], "O65": [11.16, 8.19, 11.64], "O66": [5.08, 9.94, 8.79], "O67": [8.05, 8.41, 5.41], "O68": [10.08, 0.16, 8.59], "O69": [0.92, 4.24, 1.02], "O70": [11.79, 10.57, 10.49], "O71": [5.17, 9.45, 5.15], "O72": [1.14, 8.99, 9.14], "O73": [6.03, 5.98, 9.76], "O74": [3.68, 5.57, 7.15], "O75": [4.15, 9.44, 2.09], "O76": [1.37, 4.11, 7.54], "O77": [9.55, 0.65, 2.72], "O78": [3.93, 0.82, 4.26], "O79": [6.22, 3.16, 9.29], "O80": [11.11, 11.31, 6.64], "O81": [1.38, 11.53, 8.6], "O82": [5.44, 8.06, 11.37], "O83": [8.5, 6.93, 11.04], "O84": [0.31, 10.76, 4.24], "O85": [9.7, 4.05, 11.02], "O86": [10.61, 5.0, 1.75], "O87": [2.54, 0.59, 1.94], "O88": [2.93, 9.93, 10.95], "O89": [0.16, 6.55, 3.17], "O90": [1.44, 4.99, 4.81], "O91": [0.82, 7.02, 7.06], "O92": [1.57, 7.12, 11.24], "O93": [8.52, 5.58, 4.7], "O94": [7.6, 9.7, 0.21], "O95": [7.38, 9.25, 9.27], "O96": [3.92, 0.7, 8.39], "O97": [11.09, 3.34, 3.69], "O98": [11.78, 1.6, 0.8], "O99": [5.69, 2.5, 2.6], "O100": [1.88, 1.43, 11.23], "O101": [4.89, 11.77, 0.14], "O102": [10.6, 8.78, 8.16], "O103": [5.83, 6.6, 4.84], "O104": [2.37, 7.94, 4.63], "O105": [1.59, 2.78, 3.08], "O106": [3.48, 4.38, 9.75], "O107": [12.21, 2.99, 9.39], "O108": [5.9, 1.05, 6.05], "O109": [8.31, 3.3, 3.45], "F110": [9.78, 11.3, 12.07]}}, "gap_in_hse06_ev": 5.4, "gap_in_r2scan_ev": 4.3, "levels": [{"charges": "+1/0", "above_valence_edge_in_hse06_ev": 4.53, "below_conduction_edge_in_hse06_ev": 0.88, "above_valence_edge_in_r2scan_ev": 3.67, "notes_on_hse06": ["Here a carrier lies mainly on the film's atoms beyond the defect's first neighbours at charge 0, in a trap that the film has anyway or that the defect made."]}, {"charges": "0/−1", "above_valence_edge_in_hse06_ev": 4.65, "below_conduction_edge_in_hse06_ev": 0.75, "above_valence_edge_in_r2scan_ev": 3.85, "notes_on_hse06": ["Here a carrier lies mainly on the film's atoms beyond the defect's first neighbours at charge 0 and −1, in a trap that the film has anyway or that the defect made."]}], "states_in_hse06": [{"charge": "+1", "unpaired_electrons": 0, "lowest_of_the_charges_tried_at_fermi_levels": "below 4.53 eV", "formation_energy_in_hse06_ev": -4.11, "formation_energy_in_r2scan_ev": -3.35, "correction_included_in_hse06_ev": 0.06, "bonds_of_the_added_F": "Hf at 2.16, La at 2.38, La at 2.49, La at 2.56 Å", "unpaired_electrons_tried_in_either_method": [0], "starts": {"HSE06": 1, "r²SCAN": 9}, "largest_force_ev_per_angstrom": 0.039, "relaxed_positions_of_atoms_that_moved_over_0.15_angstrom": {"Hf20": [7.05, 6.17, 0.3], "La22": [9.34, 9.14, 10.45], "La26": [6.45, 0.13, 10.05], "La35": [5.18, 3.35, 11.81], "La37": [12.0, 10.48, 1.86], "O42": [5.22, 5.72, 1.43], "O47": [7.11, 4.63, 12.26], "O51": [8.16, 1.56, 11.85], "O57": [3.29, 10.34, 6.78], "O58": [7.05, 10.71, 2.92], "O62": [7.64, 6.77, 2.11], "O66": [5.14, 10.03, 8.99], "O87": [2.44, 0.47, 1.91], "O94": [7.82, 9.69, 0.13], "O98": [11.78, 1.41, 0.76], "O100": [2.03, 1.48, 11.23], "O101": [5.0, 11.86, 0.21], "O106": [3.62, 4.29, 9.83], "O107": [12.17, 2.84, 9.33], "F110": [10.01, 11.02, 12.07]}}, {"charge": "0", "unpaired_electrons": 1, "carriers": "some trapped elsewhere in the film", "lowest_of_the_charges_tried_at_fermi_levels": "above 4.53 eV and below 4.65 eV", "formation_energy_in_hse06_ev": 0.41, "formation_energy_in_r2scan_ev": 0.31, "bonds_of_the_added_F": "Hf at 2.17, La at 2.36, La at 2.49, La at 2.54 Å", "atoms_with_most_spin": [{"atom": "La31", "spin": 0.31, "from_the_added_atom_angstrom": 6.6, "bonds": "O at 2.31, O at 2.38, O at 2.42, O at 2.59, O at 2.87, O at 3.05 Å"}, {"atom": "La24", "spin": 0.18, "from_the_added_atom_angstrom": 5.3, "bonds": "O at 2.21, O at 2.29, O at 2.55, O at 2.62, O at 2.62, O at 2.74 Å"}], "unpaired_electrons_tried_in_either_method": [1], "starts": {"HSE06": 3, "r²SCAN": 14}, "largest_force_ev_per_angstrom": 0.017, "relaxed_positions_of_atoms_that_moved_over_0.15_angstrom": {"Hf15": [3.39, 10.91, 0.69], "Hf20": [7.11, 6.08, 0.23], "La22": [9.34, 9.14, 10.43], "La26": [6.46, 0.23, 10.06], "La27": [6.21, 4.91, 3.31], "La31": [3.88, 7.29, 0.8], "La33": [8.34, 4.82, 9.47], "La35": [5.13, 3.51, 11.79], "La37": [11.99, 10.44, 1.87], "La38": [3.0, 10.13, 3.95], "O42": [5.29, 5.38, 1.08], "O47": [7.29, 4.54, 11.97], "O51": [8.22, 1.55, 11.79], "O55": [3.38, 3.05, 1.2], "O57": [3.42, 10.3, 6.8], "O58": [7.02, 10.76, 2.86], "O62": [7.58, 6.66, 2.08], "O66": [5.17, 10.04, 9.09], "O69": [0.79, 4.15, 1.05], "O70": [11.95, 10.64, 10.47], "O71": [5.15, 9.45, 4.96], "O75": [4.3, 9.55, 1.99], "O77": [9.39, 0.73, 2.7], "O81": [1.47, 11.47, 8.44], "O82": [5.63, 8.05, 11.41], "O83": [8.64, 6.87, 10.97], "O85": [9.94, 4.0, 10.98], "O94": [7.81, 9.71, 0.11], "O95": [7.49, 9.21, 9.1], "O98": [11.77, 1.37, 0.78], "O100": [2.0, 1.55, 11.22], "O101": [4.98, 11.96, 0.14], "O104": [2.23, 8.08, 4.77], "O107": [12.17, 2.67, 9.17], "F110": [10.02, 10.96, 12.07]}}, {"charge": "−1", "unpaired_electrons": 2, "carriers": "some trapped elsewhere in the film", "lowest_of_the_charges_tried_at_fermi_levels": "above 4.65 eV", "formation_energy_in_hse06_ev": 5.07, "formation_energy_in_r2scan_ev": 4.16, "correction_included_in_hse06_ev": 0.11, "bonds_of_the_added_F": "Hf at 2.17, La at 2.37, La at 2.50, La at 2.54 Å", "atoms_with_most_spin": [{"atom": "La31", "spin": 0.31, "from_the_added_atom_angstrom": 6.6, "bonds": "O at 2.31, O at 2.39, O at 2.43, O at 2.58, O at 2.92, O at 2.98 Å"}, {"atom": "Hf3", "spin": 0.23, "from_the_added_atom_angstrom": 7.0, "bonds": "O at 2.07, O at 2.09, O at 2.09, O at 2.14, O at 2.15, O at 2.24 Å"}, {"atom": "La24", "spin": 0.19, "from_the_added_atom_angstrom": 5.3, "bonds": "O at 2.21, O at 2.29, O at 2.58, O at 2.61, O at 2.62, O at 2.72 Å"}, {"atom": "La30", "spin": 0.18, "from_the_added_atom_angstrom": 4.6, "bonds": "O at 2.33, O at 2.43, O at 2.48, O at 2.49, O at 2.50, O at 2.66 Å"}], "other_minima": [{"uncorrected_energy_over_this_in_hse06_ev": 0.1, "unpaired_electrons": 0}], "unpaired_electrons_tried_in_either_method": [0, 2], "starts": {"HSE06": 2, "r²SCAN": 20}, "largest_force_ev_per_angstrom": 0.031, "relaxed_positions_of_atoms_that_moved_over_0.15_angstrom": {"Hf8": [0.19, 4.52, 3.03], "Hf10": [3.68, 2.54, 3.16], "Hf16": [1.49, 2.17, 1.05], "Hf20": [7.07, 6.07, 0.24], "La22": [9.32, 9.11, 10.42], "La26": [6.46, 0.23, 10.07], "La28": [10.45, 1.68, 10.35], "La30": [9.79, 6.82, 3.01], "La31": [3.85, 7.28, 0.84], "La33": [8.32, 4.82, 9.5], "La35": [5.11, 3.49, 11.82], "La37": [11.99, 10.38, 1.87], "La38": [3.0, 10.13, 3.97], "O42": [5.26, 5.36, 1.09], "O47": [7.26, 4.53, 11.94], "O51": [8.23, 1.51, 11.77], "O55": [3.37, 2.99, 1.23], "O57": [3.42, 10.32, 6.8], "O58": [7.0, 10.75, 2.86], "O59": [10.71, 5.1, 6.27], "O62": [7.55, 6.64, 2.1], "O66": [5.15, 10.05, 9.11], "O69": [0.75, 4.09, 1.09], "O70": [11.94, 10.64, 10.46], "O71": [5.15, 9.45, 4.97], "O75": [4.28, 9.54, 2.0], "O77": [9.37, 0.7, 2.69], "O78": [3.73, 0.88, 4.27], "O81": [1.45, 11.46, 8.43], "O82": [5.58, 8.04, 11.42], "O85": [9.94, 3.99, 10.97], "O87": [2.38, 0.42, 1.9], "O94": [7.79, 9.7, 0.1], "O95": [7.46, 9.22, 9.11], "O97": [11.05, 3.1, 3.62], "O98": [11.75, 1.31, 0.78], "O100": [2.0, 1.55, 11.24], "O101": [4.97, 11.94, 0.16], "O104": [2.23, 8.06, 4.78], "O106": [3.62, 4.3, 9.82], "O107": [12.16, 2.66, 9.21], "O109": [8.26, 3.41, 3.36], "F110": [10.01, 10.91, 12.07]}}]}